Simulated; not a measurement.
{"formula": "C15H19NO2S", "space_group": "P-1", "property": "relaxed structure and formation energy", "method": {"name": "r²SCAN+rVV10", "program": "dft", "known_error": "On molecular and organic crystals with hydrogen in our tests, none with a Hubbard U, it put 14 formation energies 0.1 eV per atom below their measured enthalpies, and made volumes 5% too small, on average. Its competing phases and elements may have used any of our builds. Put on one zero, their energies agreed within 0.13 meV per atom in nine of ten, but about one magnetic run in fifty ended in another state."}, "notes": ["The hull is built from a list of measured and predicted phases of these elements, in the same method. Most of those were relaxed by a learned potential and then loosely by DFT, which in a few left the potential's cell as it was.", "The formation energy leaves out zero-point energy, which matters with so much hydrogen.", "The cohesive energy is relative to free atoms, and not to free molecules.", "An organic compound can lie far above the hull and still keep, since its bonds change only over high barriers.", "The groups are judged by their atoms' distances, and leave out bonds to metals.", "A label such as C1 counts that element's sites, in the structure's order.", "The formation energy is relative to graphite, H₂ molecules, O₂ molecules, N₂ molecules and orthorhombic S₈.", "Our list of phases has no other structure of this formula, so none was compared.", "In a crystal of molecules, the gap in r²SCAN+rVV10 was typically 35 to 45% narrower than by G₀W₀ in our tests."], "values": {"formation_energy_eV_per_atom": -0.134, "energy_above_hull_meV_per_atom": 183, "cohesive_energy_eV_per_atom": 4.7, "band_gap_eV": 3.8, "gap_is_direct": true, "least_direct_gap_eV": 3.8, "density_g_per_cm3": 1.45, "volume_Å3_per_atom": 8.35, "magnetic_order": "none", "covalent_groups_of_non_metals_per_formula_unit": {"C15H19NO2S": 1}, "dimensions_of_bonding": 0, "is_polar": false, "nearest_neighbours_Å": {"C–H": 1.08, "C–C": 1.39, "C–N": 1.45, "O–S": 1.45}, "neighbours": {"C1, C2 and C10": "2 H at 1.09 to 1.11 Å (106 to 108° apart), 1 N at 1.45 to 1.47 Å and 1 C at 1.51 to 1.52 Å (N–C–C 104 to 117°)", "C3, C4, C9, C11 and C14": "1 H at 1.08 to 1.09 Å and 2 C at 1.39 to 1.40 Å (C–C–C 120 to 121°)", "C5": "3 C (1 at 1.39, 1 at 1.40 and 1 at 1.51 Å)", "C6, C8, C13 and C15": "1 H at 1.09 Å and 3 C at 1.51 to 1.58 Å", "C7 and C12": "2 H at 1.09 Å (110° apart), 1 C at 1.52 to 1.53 Å and 1 S at 1.78 to 1.79 Å (C–C–S 103 to 104°)", "H1, H2, H3, H4, H5, H6, H7, H8, H9, H10, H11, H12, H13, H14, H15, H16, H17, H18 and H19": "1 C at 1.08 to 1.11 Å", "O1 and O2": "1 S at 1.45 Å", "N": "3 C (1 at 1.45 and 2 at 1.47 Å)", "S": "2 O at 1.45 Å (117° apart) and 2 C at 1.78 and 1.79 Å"}, "lowest_mixture_of_other_formulas": [{"formula": "CH4", "space_group": "I-43m", "share_of_atoms": 0.362, "formation_energy_eV_per_atom": -0.258, "structure_is_from": "the Materials Project"}, {"formula": "C", "share_of_atoms": 0.322}, {"formula": "H2O", "space_group": "R-3", "share_of_atoms": 0.158, "formation_energy_eV_per_atom": -1.067, "structure_is_from": "the Materials Project"}, {"formula": "(NH4)2S", "space_group": "Fm-3m", "share_of_atoms": 0.109, "formation_energy_eV_per_atom": -0.377, "structure_is_from": "OQMD"}, {"formula": "(NH4)2S5", "space_group": "P2_1/c", "share_of_atoms": 0.049, "formation_energy_eV_per_atom": -0.3, "structure_is_from": "the Materials Project"}], "energy_above_that_mixture_meV_per_atom": 183}, "structure": {"cell": {"a": 6.086, "b": 8.258, "c": 13.256, "alpha": 87.02, "beta": 77.76, "gamma": 76.98}, "sites": [["C", "2i", 0.0242, 0.236, 0.3513], ["C", "2i", 0.0416, 0.2752, 0.5264], ["C", "2i", 0.0578, 0.2946, 0.7118], ["C", "2i", 0.1483, 0.343, 0.7903], ["C", "2i", 0.1644, 0.3074, 0.6081], ["C", "2i", 0.1869, 0.1591, 0.255], ["C", "2i", 0.2988, 0.9365, 0.8753], ["C", "2i", 0.3356, 0.2733, 0.191], ["C", "2i", 0.3499, 0.4025, 0.7663], ["C", "2i", 0.3525, 0.0954, 0.4079], ["C", "2i", 0.3693, 0.3631, 0.585], ["C", "2i", 0.3515, 0.28, 0.0744], ["C", "2i", 0.4023, 0.0565, 0.2935], ["C", "2i", 0.4609, 0.411, 0.6637], ["C", "2i", 0.4432, 0.8425, 0.7793], ["H", "2i", 0.0404, 0.8311, 0.4485], ["H", "2i", 0.0829, 0.6428, 0.6614], ["H", "2i", 0.1003, 0.7511, 0.2686], ["H", "2i", 0.0598, 0.3358, 0.87], ["H", "2i", 0.091, 0.8486, 0.6156], ["H", "2i", 0.1005, 0.617, 0.476], ["H", "2i", 0.1082, 0.0921, 0.2091], ["H", "2i", 0.1139, 0.9748, 0.8783], ["H", "2i", 0.2859, -0.0066, 0.4523], ["H", "2i", 0.2636, 0.1934, 0.0485], ["H", "2i", 0.2955, 0.3976, 0.2235], ["H", "2i", 0.2968, 0.4036, 0.0426], ["H", "2i", 0.3658, 0.0432, 0.89], ["H", "2i", 0.342, 0.7786, 0.7429], ["H", "2i", 0.4183, 0.4426, 0.8275], ["H", "2i", 0.3839, 0.5403, 0.3553], ["H", "2i", 0.4539, 0.3722, 0.5049], ["H", "2i", 0.4496, 0.9231, 0.2793], ["H", "2i", 0.5046, 0.1084, 0.4352], ["O", "2i", 0.2288, 0.6599, 0.9712], ["O", "2i", 0.3024, 0.8742, 0.0765], ["N", "2i", 0.1753, 0.2503, 0.4218], ["S", "2i", 0.347, 0.7924, 0.9775]], "relaxed_in": "r²SCAN+rVV10", "before_relaxation": {"source": "a measured one from the Crystallography Open Database", "space_group": "P-1", "cell": {"a": 6.298, "b": 8.542, "c": 13.319, "alpha": 87.4, "beta": 77.33, "gamma": 76.8}, "sites": [["C", "2i", 0.0327, 0.2364, 0.351], ["C", "2i", 0.044, 0.2736, 0.527], ["C", "2i", 0.0603, 0.2941, 0.7114], ["C", "2i", 0.149, 0.3403, 0.7888], ["C", "2i", 0.1624, 0.307, 0.6078], ["C", "2i", 0.1935, 0.1626, 0.2546], ["C", "2i", 0.3027, 0.928, 0.8737], ["C", "2i", 0.3395, 0.2728, 0.1927], ["C", "2i", 0.3431, 0.3979, 0.7645], ["C", "2i", 0.3469, 0.0969, 0.4075], ["C", "2i", 0.3593, 0.3618, 0.5846], ["C", "2i", 0.3606, 0.2783, 0.0761], ["C", "2i", 0.3994, 0.0622, 0.293], ["C", "2i", 0.4481, 0.4066, 0.6625], ["C", "2i", 0.449, 0.8394, 0.7771], ["H", "2i", 0.014, 0.822, 0.4526], ["H", "2i", 0.054, 0.6588, 0.6595], ["H", "2i", 0.068, 0.746, 0.2739], ["H", "2i", 0.071, 0.329, 0.8564], ["H", "2i", 0.072, 0.839, 0.6198], ["H", "2i", 0.081, 0.625, 0.4723], ["H", "2i", 0.128, 0.1041, 0.2105], ["H", "2i", 0.143, 0.957, 0.8765], ["H", "2i", 0.289, 0.003, 0.4496], ["H", "2i", 0.294, 0.202, 0.0504], ["H", "2i", 0.295, 0.3852, 0.2225], ["H", "2i", 0.31, 0.379, 0.0498], ["H", "2i", 0.346, 0.029, 0.89], ["H", "2i", 0.367, 0.7796, 0.7418], ["H", "2i", 0.401, 0.43, 0.8191], ["H", "2i", 0.417, 0.5548, 0.3586], ["H", "2i", 0.431, 0.372, 0.5148], ["H", "2i", 0.446, 0.941, 0.2782], ["H", "2i", 0.475, 0.105, 0.4342], ["O", "2i", 0.2366, 0.6633, 0.9702], ["O", "2i", 0.3035, 0.8722, 0.0726], ["N", "2i", 0.1767, 0.2481, 0.4223], ["S", "2i", 0.3483, 0.7912, 0.9752]]}}, "measured": ["Measured at an unlisted temperature: a = 6.298 Å, b = 8.542 Å, c = 13.319 Å, α = 87.40°, β = 77.33° and γ = 76.80° (Skalenko et al., The Journal of organic chemistry, 2018; COD 4035847). The relaxed volume is 6.8% smaller. In the measured cell, the relaxed fractional coordinates put every atom but H within 0.11 Å of its measured place, and every H within 0.28 Å. A measured place of H is often rough, above all where it was found with X-rays, which hardly see H and put it too near the atom that it is bonded to."], "notes_on_the_results": {"notes": ["DFT reaches this structure both by itself and after a learned potential has taken the relaxation's first steps. No distortion of lower symmetry was looked for, except any that an order of spins or orbitals brings, so the crystal may be unstable against one.", "Its volume ends 7% smaller than in the measured structure from which it began. The calculation leaves out thermal and zero-point expansion.", "The strongest bonds, judged by their lengths, form separate C₁₅H₁₉O₂NS groups, and the shortest contact between those is H–H at 2.09 Å. Between atoms other than H it is C–O at 3.28 Å.", "No moments survive from a start with parallel spins.", "The band gap is direct, at the zone-boundary point k = (0.5, 0.5, 0.5). Here k is in the reciprocal axes of the conventional cell."]}, "run_times": {"relaxation_and_ground_state": ["The learned potential PET-MAD, first guess at the structure, which DFT may not use (76 atoms): 46 s on 4 vCPUs (AMD EPYC).", "r²SCAN+rVV10 single point, 2 runs (76 atoms, 18 k-points, spin-polarised): 14 to 24 s each on 16 vCPUs.", "r²SCAN+rVV10 relaxation, 4 runs (76 atoms): from 24 s (12 k-points, 6 steps) to 45 s (18 k-points, 13 steps) on 16 vCPUs (Intel Xeon), summing to 2.5 min.", "r²SCAN+rVV10 single point with band energies, 3 runs (76 atoms, 18 k-points): from 23 s (bands at 15 k-points) to 45 s (bands at 88 k-points) on 16 vCPUs (Intel Xeon), summing to 97 s.", "Together these used 80 vCPU-minutes."]}}